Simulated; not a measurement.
{"formula": "VAl2.25Pt0.75", "space_group": "I4/mmm", "property": "random alloy", "of": {"alloy": "V(Al1-xPtx)3", "x": 0.25}, "method": {"name": "r²SCAN on a special quasirandom cell of 64 atoms, at 0 K and without the entropy of mixing", "program": "The DFT code, and icet 4.0 for the arrangement", "known_error": "We have no test on such alloys, and in our tests on eight alloys of two metals, the mixing energy missed the measured or fitted one by 17 meV per atom on average, and by 48 in Cu–Au."}, "notes": ["In our tests on metals, r²SCAN made strong magnets' moments 14% too large on average, and gave moments to many that have no magnetic order, which can also shift a mixing energy.", "The distances are means over each shared site's 12 nearest atoms.", "Pt is spread evenly over 2 kinds of site, though real atoms may prefer one.", "The formation energy is relative to bcc V, fcc Al and fcc Pt.", "Our list of phases has no other structure of this formula, so none was compared."], "structure": {"cell": {"a": 3.824, "c": 8.042}, "sites": [["V", "2a", 0, 0, 0], [{"Al": 0.75, "Pt": 0.25}, "2b", 0, 0, 0.5], [{"Al": 0.75, "Pt": 0.25}, "4d", 0, 0.5, 0.25]], "relaxed_in": "r²SCAN", "starting_structure": "one between the relaxed VAl3 and VPt3, both begun in the structure of VAl3, which is a calculated one from the Materials Project"}, "values": {"mixing_energy_meV_per_atom": -79.6, "interaction_parameter_eV_per_shared_site": -0.566, "formation_energy_eV_per_atom": -0.462, "net_spin_moment_μB_per_atom": null, "mean_sizes_of_spin_moments_in_atomic_spheres_μB": {"V": 1.44}, "density_g_per_cm3": 7.29, "volume_Å3_per_atom": 14.7, "volume_above_vegards_law_percent": 1.2, "mean_nearest_neighbour_distances_Å": {"V–Al": 2.74, "V–Pt": 2.78, "Al–Al": 2.78, "Al–Pt": 2.7, "Pt–Pt": 2.87}}, "ground_state": {"method": "r²SCAN", "program": "dft", "energy_above_hull_meV_per_atom": 251}, "notes_on_the_results": {"notes": ["Among measured and predicted phases the hull is of VPt2Al4 (R-3m), VAl (Cmmm) and VAl3 (I4/mmm), and lies 331 meV per atom below the end members in this structure, from which the mixing energy is taken.", "The mixing energy takes the end members on the cell's own k-points, and would be −79.5 meV per atom with them on their usual meshes. In our tests on small cells of metals, the k-points left errors of up to 4 meV per atom in the mixing energy.", "The cell's spins were started in the antiferromagnetic order that was found for VPt3. No other start was tried, so a lower state may exist, and a real alloy's spins may be disordered. The mixing energy is taken from each end member's own lowest state, which for VAl3 has no moments.", "Of its spins, 1 of the 15 on V ended reversed.", "The cell's net moment of 0.03 μB per atom doesn't count as a value, since it depends on how this one arrangement shares the atoms between the two directions of spin.", "The structure is the supercell's average, in VAl3's symmetry, and the atoms lie up to 0.24 Å from its sites. A learned potential took the relaxation's first steps, and DFT finished it."]}, "run_times": {"this_property": ["r²SCAN single point, 20 runs: from 2 s (4 atoms, 600 k-points, light settings) to 39 s (8 atoms, 300 k-points, spin-polarised, light settings) on 4 vCPUs, summing to 6.1 min.", "r²SCAN single point, 5 runs (spin-polarised): from 10 s (8 atoms, 256 k-points, light settings) to 1.9 h (64 atoms, 5×5×5 k-mesh) on 16 vCPUs (AMD EPYC), summing to 1.9 h.", "r²SCAN relaxation, 4 runs (4 atoms): from 8 s (600 k-points, 4 steps) to 73 s (200 k-points, spin-polarised, 6 steps) on 4 vCPUs, summing to 3.1 min.", "r²SCAN relaxation, 5 runs: from 13 s (4 atoms, 3,888 k-points, 4 steps) to 1.7 min (8 atoms, 1,728 k-points, spin-polarised, 4 steps) on 16 vCPUs, summing to 5.6 min.", "r²SCAN relaxation (64 atoms, 60 k-points, spin-polarised, 6 steps): 1.7 h on 32 vCPUs (AMD EPYC).", "r²SCAN single point with band energies, 3 runs (4 atoms, 864 k-points): from 3 s (bands at 17 k-points) to 11 s (bands at 336 k-points) on 4 vCPUs (Intel Xeon), summing to 19 s.", "r²SCAN single point with band energies, 2 runs: 6 s (4 atoms, 864 k-points, bands at 1,223 k-points) and 41 s (8 atoms, 1,728 k-points, bands at 296 k-points, spin-polarised) on 16 vCPUs (AMD EPYC).", "The learned potential PET-OMat, first guess at the structure, which DFT may not use (4 atoms): 8 s on 4 vCPUs (AMD EPYC).", "The learned potential PET-OMat, relaxations of the shaken end members, with the choice of their supercell (64 atoms): 25 s on 4 vCPUs (AMD EPYC).", "icet and the learned potential PET-OMat, search for a special quasirandom structure, and its relaxation to start DFT from (64 atoms): 28 s on 4 vCPUs (AMD EPYC).", "r²SCAN relaxation, with its SCF unconverged (64 atoms, 60 k-points, spin-polarised): 68 min on 16 vCPUs (AMD EPYC).", "Together these used 105 vCPU-hours.", "Its runs, timed or not, include those on its pure end members."]}}